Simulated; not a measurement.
{"title": "Ge₂H₆(g) + Cl* → GeH₃* + GeH₃Cl(g), at a surface Ge atom on Cl-covered Ge(110)", "sort": "exchange with a surface group", "process": "epitaxy on Ge from the vapour, or its doping, pretreatment or contamination", "equation": "Ge₂H₆(g) + Cl* → GeH₃* + GeH₃Cl(g)", "surface": "Cl-covered Ge(110): unreconstructed. Each dangling bond bears Cl. That layer is crowded, so taking an atom from it also relieves strain. The site is a surface Ge atom. In the equation, * marks a group on the surface.", "molecules": ["digermane"], "series": [{"series": "exchange with a surface group, as the reaction changes (crystal: Ge; face: (110); cover of the other sites: Cl; at a surface Ge atom)", "what_changes": "the reaction", "here": "Ge₂H₆(g) + Cl* → GeH₃* + GeH₃Cl(g)"}, {"series": "exchange with a surface group, as the crystal changes (reaction: Ge₂H₆(g) + Cl* → GeH₃* + GeH₃Cl(g); face: (110); cover of the other sites: Cl)", "what_changes": "the crystal", "here": "Ge, at a surface Ge atom"}, {"series": "exchange with a surface group, as the face changes (reaction: Ge₂H₆(g) + Cl* → GeH₃* + GeH₃Cl(g); crystal: Ge; cover of the other sites: Cl; at a surface Ge atom)", "what_changes": "the face", "here": "(110)"}], "method": {"slab": "The slab has 5 atomic layers, and was built at the bulk's r²SCAN+rVV10 lattice constants. Its lowest layer is held, as is the underside's ending of H. The top's reconstruction and cover were chosen, and weren't tested against others. For this record DFT relaxed all but the 24 held atoms of the slab's 84 (Ge₆₀H₁₂Cl₁₂), in a periodic cell of 12.00 by 11.31 Å at 90° (1.36 nm²) that is 30 Å high.", "dft": "Plane-wave PAW DFT in our DFT code, with a cutoff of 510 eV (around which the plane waves fade out), a 2×2 mesh of k-points shifted from Γ by 0.5 and 0.5 of a step, Gaussian smearing of 0.02 eV and a dipole correction. Each gas is one molecule in a box, at the same cutoff. Structures were converged on r²SCAN+rVV10's own forces, to 0.03 eV/Å unless a doubt says otherwise, by our optimiser, in which a learned potential only chooses the next point. Each energy is then a single point with a search for lower electronic states, magnetic ones included. The values in HSE06-D3(BJ), rev-vdW-DF2 and RPBE are such single points on r²SCAN+rVV10's structures, and not those methods' own minima or saddles. RPBE has no dispersion term, so can put a state that dispersion binds, as it does a large adsorbed molecule, far too high.", "search": "Paths were searched with the potential PET-MAD (PET-MAD-S 1.6, learned from r²SCAN without spin), with D3(BJ) added. From 1 choice of reacting atoms it relaxed 358 poses with the bonds half made, tried to climb from 58 of them to saddles, and drove the bonds from 78 other starts, and found 3 paths, repeats included. 3 of the lowest paths were then tried in DFT. The record gives one that runs downhill from the gas if there is one, and otherwise the lowest, preferring those without side reactions. Each saddle has a negative curvature in DFT, and was followed down on both sides. A lower path, or another reaction altogether, may exist. Any barrier between the gas and the path's start wasn't searched for in DFT.", "zero_point_terms": "They are harmonic, from the vibrations of 13 atoms at and around the reacting bonds, with all the others held. Each is for r²SCAN+rVV10's own states, and needn't suit a method whose value is between others. ", "warnings": "The optimiser's points go through the program's interface for dynamics, which can warn of a trajectory's energy whenever the search jumps to an unrelated structure. A real change of electronic state at a given structure shows against its single point, and is then listed as a doubt."}, "known_errors": ["This sort of step hasn't been checked against measurements. Where 17 of our saddles' energies from the gas were set against experiments, mostly for small molecules on silicon and metals, r²SCAN+rVV10 was off by 0.38 eV on average (70% of their mean size), and too low in 16. On the same structures the error was 0.30 eV (55%) in rev-vdW-DF2, 0.28 eV (51%) in RPBE.", "In 94 random steps of this kind, a second search with two to four times the tries found a path more than 0.1 eV lower, or one with no barrier, in 6, where barriers averaged 1.0 eV. Six slower ones hadn't ended, and neither search can find a mechanism that wasn't among its routes.", "On our structures, mostly of non-metals, VASP's single points repeated 133 of r²SCAN+rVV10's barriers to 0.008 eV on average (1% of their mean size), and 159 reaction energies to 0.012 eV (1%). A finer k-mesh moved such values by under 0.01 eV on average (under 1%), and by 0.17 eV at most.", "Energies are electronic ones, extrapolated to no smearing, with no zero-point, thermal or entropy terms and no spin–orbit coupling. They hold for this slab and coverage, and the slab's size wasn't varied for this case."], "doubts": ["Some of these results are doubtful; see the notes after them."], "reacting_bonds": {"site_and_mechanism": "the two bonds swap partners", "bonds_to_form": ["Ge85–Ge8", "Ge86–Cl83"], "bonds_to_break": ["Ge85–Ge86", "Ge8–Cl83"]}, "outcome": "One saddle was found on the path. After that the atoms had to be dragged into the product's bonding, and fell out of it when they were let go, so the path's end is no minimum. The path's end lies 0.35 eV above the saddle, so the whole step needs more than its barrier.", "values": [{"quantity": "barrier, for a later part of the step, with further reactions", "definition": "The energy of the saddle less that of the adsorbed complex. The path itself starts 0.41 eV above the latter, and no barrier between those two was calculated. In rev-vdW-DF2 and RPBE, another of the path's saddles or minima gives a larger value, which is the one given. It isn't that of the equation as written, since other bonds have changed too (in the saddle, Ge4–Cl84 and Ge10–Cl80 parted).", "eV": {"r²SCAN+rVV10": 0.6, "HSE06-D3(BJ)": 0.59, "rev-vdW-DF2": 0.02, "RPBE": -0.16}, "agreement": "The slab's 3 methods with dispersion span 0.58 eV, or 97% of r²SCAN+rVV10's value. RPBE, without dispersion, has the opposite sign to r²SCAN+rVV10.", "zero_point_term_to_add_eV": {"r²SCAN+rVV10": 0.03}}, {"quantity": "saddle's energy from the gas, for a later part of the step, with further reactions", "definition": "The energy of the saddle less that of the reactants apart. It's negative where the saddle lies below the gas's level. It isn't that of the equation as written, since other bonds have changed too (in the saddle, Ge4–Cl84 and Ge10–Cl80 parted).", "eV": {"r²SCAN+rVV10": 0.3, "HSE06-D3(BJ)": 0.27, "rev-vdW-DF2": -0.43, "RPBE": -0.06}, "agreement": "The slab's 3 methods with dispersion disagree on the sign, and span 0.73 eV, or 243% of r²SCAN+rVV10's value. RPBE, without dispersion, has the opposite sign to r²SCAN+rVV10.", "zero_point_term_to_add_eV": {"r²SCAN+rVV10": 0.04}}, {"quantity": "largest rise, with further reactions", "definition": "Each method's own largest rise from one state to a later one, between the reactants and the products, among the states that it calculated. In r²SCAN+rVV10 it's from the adsorbed complex to the saddle. In rev-vdW-DF2 it would rest on a faulty state, and is left out. It isn't that of the equation as written, since other bonds have changed too (in the saddle, Ge4–Cl84 and Ge10–Cl80 parted).", "eV": {"r²SCAN+rVV10": 0.6, "HSE06-D3(BJ)": 0.59, "rev-vdW-DF2": null, "RPBE": 0.14}, "agreement": "The slab's 2 methods with dispersion span 0.01 eV, or 2% of r²SCAN+rVV10's value.", "zero_point_term_to_add_eV": {"r²SCAN+rVV10": 0.03}}, {"quantity": "adsorption energy", "definition": "The energy of the adsorbed complex less that of the reactants apart. It's negative where the gas binds, before it reacts. Only places near the reacting sites were searched.", "eV": {"r²SCAN+rVV10": -0.3, "HSE06-D3(BJ)": -0.32, "rev-vdW-DF2": -0.36, "RPBE": 0.14}, "agreement": "The slab's 3 methods with dispersion agree on the sign, and span 0.06 eV, or 20% of r²SCAN+rVV10's value. RPBE, without dispersion, has the opposite sign to r²SCAN+rVV10.", "zero_point_term_to_add_eV": {"r²SCAN+rVV10": 0.02}}, {"quantity": "reaction energy, with further reactions", "definition": "The energy of the products apart less that of the reactants apart. It's negative where the step releases energy. The surface after was relaxed from this path's end, and may not be in its lowest form. It isn't that of the equation as written, since other bonds have changed too (in the surface after the step, Ge8–H92 formed, and Ge4–Cl84 parted).", "eV": null, "withheld_because": ["The surface after the step isn't the equation's product, since Ge85–Ge8 parted again as it relaxed."]}, {"quantity": "reaction energy to the lowest product found", "definition": "The same equation's energy, to the lowest product of a separate search over sites and conformers, which a learned potential proposed and DFT relaxed. No path to that product was calculated. This case's series take this value. In it Ge8 is bonded to Ge5, Ge4, Ge20 and Ge85; Ge85 is bonded to H90, H91, H92 and Ge8.", "eV": {"r²SCAN+rVV10": -0.44, "HSE06-D3(BJ)": -0.44, "rev-vdW-DF2": -0.56, "RPBE": -0.27}, "agreement": "The slab's 3 methods with dispersion agree on the sign, and span 0.12 eV, or 27% of r²SCAN+rVV10's value. RPBE, without dispersion, has the same sign as r²SCAN+rVV10."}], "notes": ["Where two minima follow each other on the path, the saddle between them wasn't located. They can differ in conformation or in bonding.", "No rate is given, since the barrier or the vibrations that were calculated don't support one.", "HSE06-D3(BJ)'s values are less sure, since the program warned of the path's start (dispersion reference change)."], "states": {"about": "All of these are r²SCAN+rVV10's, unless a key names another method. An atom's number is its place in the cell, and a bonded neighbour is any atom within about 1.3 times the sum of the covalent radii, which at a saddle can be a mere contact. Energies count from the surface before the step, with any arriving gas far away. An imaginary wavenumber is from DFT's curvature along a direction that the optimiser's model gave, so its size is a lower limit. Stiff vibrations are the harmonic ones above 1300 cm⁻¹, of the atoms around the reacting bonds alone. Bader's charges are left out where their basins were doubtful, and on a slab with covalent bonds between like atoms, where their signs can mislead. Löwdin's are on another scale, and are too positive by the electrons that their orbitals miss, as their mean shows. A slab's gap and edges are those of the whole thin slab at its k-points, surface states and underside included, so they aren't the material's own. Those points omit Γ, so they can overstate even the slab's gap, and serve only to compare states. Where a molecule has no bound empty level, its LUMO is a state of its box. The dipole is the whole cell's, and is positive where its positive end is on top.", "in_order": [{"state": "the surface before the step", "is": "a minimum", "lengths_Å": {"Ge8–Cl83": 2.14}, "bonded_neighbours_Å": {"Ge8": "Cl83 2.14, Ge5 2.41, Ge4 2.41, Ge20 2.43", "Cl83": "Ge8 2.14"}, "loewdin_charges_e": {"Ge8": 0.3, "Cl83": -0.18, "mean of all atoms": 0.03}, "gap_eV": {"r²SCAN+rVV10": 1.99, "HSE06-D3(BJ)": 2.4}, "band_edges_from_the_vacuum_eV": {"r²SCAN+rVV10": {"highest_filled": -6.7, "lowest_empty": -4.71}, "HSE06-D3(BJ)": {"highest_filled": -6.96, "lowest_empty": -4.56}}, "dipole_e_Å": -1.37}, {"state": "the arriving gas", "is": "a molecule of Ge₂H₆", "lengths_Å": {"Ge85–Ge86": 2.4}, "stiff_vibrations_per_cm": [2136, 2141, 2145, 2146, 2155, 2156], "bonded_neighbours_Å": {"Ge85": "H92 1.52, H91 1.52, H90 1.52, Ge86 2.40", "Ge86": "H88 1.52, H89 1.52, H87 1.52, Ge85 2.40"}, "loewdin_charges_e": {"Ge85": 0.28, "Ge86": 0.28, "mean of all atoms": 0.04}, "homo_lumo_gap_eV": {"r²SCAN+rVV10": 6.99, "HSE06-D3(BJ)": 7.16}}, {"state": "the adsorbed complex", "is": "a minimum off the path, the lowest that was found with the gas whole, which may lie at another site", "energy_eV": -0.3, "lengths_Å": {"Ge85–Ge86": 2.4, "Ge85–Cl84": 3.73, "Ge86–Cl84": 3.85}, "stiff_vibrations_per_cm": [2129, 2133, 2141, 2141, 2150, 2152], "bonded_neighbours_Å": {"Cl84": "Ge4 2.14", "Ge85": "H91 1.52, H90 1.52, H92 1.53, Ge86 2.40", "Ge86": "H89 1.52, H88 1.53, H87 1.53, Ge85 2.40"}, "loewdin_charges_e": {"Cl84": -0.19, "Ge85": 0.26, "Ge86": 0.26, "mean of all atoms": 0.03}, "gap_eV": {"r²SCAN+rVV10": 1.91, "HSE06-D3(BJ)": 2.32}, "dipole_e_Å": -1.39}, {"state": "the path's start", "is": "a minimum", "energy_eV": 0.11, "lengths_Å": {"Ge85–Ge8": 5.07, "Ge86–Cl83": 3.7, "Ge85–Ge86": 5.11, "Ge8–Cl83": 2.21}, "stiff_vibrations_per_cm": [1537, 2169, 2193, 2193, 2200, 2239], "bonded_neighbours_Å": {"Ge8": "Cl83 2.21, Ge20 2.42, Ge5 2.45, Ge4 2.49", "Cl83": "Ge8 2.21", "Ge85": "H91 1.52, H92 1.52, H90 1.52, Cl84 2.18", "Ge86": "H87 1.51, H88 1.51, H89 1.62, Cl80 2.15"}, "loewdin_charges_e": {"Ge8": 0.27, "Cl83": -0.26, "Ge85": 0.61, "Ge86": 0.69, "mean of all atoms": 0.03}, "gap_eV": {"r²SCAN+rVV10": 0.79, "HSE06-D3(BJ)": 1.11}, "dipole_e_Å": -1.04, "other_bonds_since_the_reactants": "Cl80–Ge86 and Cl84–Ge85 formed, and Ge4–Cl84 and Ge10–Cl80 parted"}, {"state": "the saddle", "is": "a saddle", "energy_eV": 0.3, "lengths_Å": {"Ge85–Ge8": 5.07, "Ge86–Cl83": 3.67, "Ge85–Ge86": 4.83, "Ge8–Cl83": 2.63}, "angles_deg": {"Ge86–Ge85–Ge8": 77, "Cl83–Ge8–Ge85": 61, "Ge85–Ge86–Cl83": 61, "Ge8–Cl83–Ge86": 159}, "imaginary_wavenumber_per_cm": 32, "stiff_vibrations_per_cm": [2135, 2160, 2183, 2190, 2203, 2206], "bonded_neighbours_Å": {"Ge8": "Ge20 2.41, Ge5 2.49, Ge4 2.49, Cl83 2.63", "Cl83": "Ge10 2.39, Ge8 2.63", "Ge85": "H91 1.51, H90 1.52, H92 1.52, Cl84 2.18", "Ge86": "H87 1.51, H88 1.52, H89 1.52, Cl80 2.17"}, "loewdin_charges_e": {"Ge8": 0.23, "Cl83": -0.16, "Ge85": 0.61, "Ge86": 0.64, "mean of all atoms": 0.03}, "gap_eV": {"r²SCAN+rVV10": 1.14, "HSE06-D3(BJ)": 1.49}, "dipole_e_Å": -1.16, "other_bonds_since_the_reactants": "Ge10–Cl83, Cl80–Ge86 and Cl84–Ge85 formed, and Ge4–Cl84 and Ge10–Cl80 parted"}, {"state": "intermediate 1", "is": "a minimum", "energy_eV": 0.13, "lengths_Å": {"Ge85–Ge8": 4.82, "Ge86–Cl83": 3.79, "Ge85–Ge86": 5.09, "Ge8–Cl83": 4.24}, "other_bonds_since_the_reactants": "Ge10–Cl83, Cl80–Ge86 and Cl84–Ge85 formed, and Ge4–Cl84 and Ge10–Cl80 parted"}, {"state": "the path's end", "is": "no minimum, but the point to which the atoms were dragged", "energy_eV": 0.65, "lengths_Å": {"Ge85–Ge8": 2.87, "Ge86–Cl83": 2.76, "Ge85–Ge86": 4.58, "Ge8–Cl83": 4.49}, "other_bonds_since_the_reactants": "Ge8–H92, Ge10–Cl83, Cl80–Ge86 and Cl84–Ge85 formed, and Ge4–Cl84 and Ge10–Cl80 parted"}, {"state": "the surface after the step", "is": "a minimum", "lengths_Å": {"Ge85–Ge8": 3.42}, "stiff_vibrations_per_cm": [1644, 2197, 2236], "bonded_neighbours_Å": {"Ge8": "H92 1.90, Ge5 2.44, Ge20 2.45, Ge4 2.48", "Ge85": "H90 1.51, H91 1.51, H92 1.62, Cl84 2.14"}, "loewdin_charges_e": {"Ge8": 0.19, "Ge85": 0.7, "mean of all atoms": 0.03}, "gap_eV": {"r²SCAN+rVV10": 1.21, "HSE06-D3(BJ)": 1.61}, "band_edges_from_the_vacuum_eV": {"r²SCAN+rVV10": {"highest_filled": -6.07, "lowest_empty": -4.86}, "HSE06-D3(BJ)": {"highest_filled": -6.29, "lowest_empty": -4.68}}, "dipole_e_Å": -0.96, "other_bonds_since_the_reactants": "Ge8–H92 and Cl84–Ge85 formed, and Ge4–Cl84 parted"}, {"state": "the leaving gas", "is": "a molecule of GeH₃Cl", "lengths_Å": {"Ge86–Cl83": 2.15}, "stiff_vibrations_per_cm": [2168, 2184, 2185], "bonded_neighbours_Å": {"Cl83": "Ge86 2.15", "Ge86": "H88 1.52, H87 1.52, H89 1.52, Cl83 2.15"}, "loewdin_charges_e": {"Cl83": -0.29, "Ge86": 0.65, "mean of all atoms": 0.05}, "homo_lumo_gap_eV": {"r²SCAN+rVV10": 6.65, "HSE06-D3(BJ)": 7.32}}]}, "structures": {"about": "Positions in Å of the reacting groups and the atoms that hold them, with the vacuum along +z. The slab is periodic in its plane, so two bonded atoms may be printed a cell apart. The minima and saddles are r²SCAN+rVV10's.", "the path's start": "Ge4 2.00 3.92 15.70; Ge5 5.90 4.43 15.22; Ge8 3.74 5.59 15.07; Ge10 1.98 9.93 15.05; Ge20 3.98 7.03 13.14; Cl80 1.08 8.37 19.59; Cl83 3.83 7.16 16.62; Cl84 1.85 2.74 19.59; Ge85 1.61 4.90 19.62; Ge86 2.24 9.86 18.57; H87 1.71 11.20 19.02; H88 3.70 9.53 18.74; H89 1.92 9.64 16.99; H90 2.14 5.35 20.97; H91 0.12 5.16 19.44; H92 2.44 5.41 18.46", "the saddle": "Ge4 1.96 3.98 15.78; Ge5 5.80 4.57 15.27; Ge8 3.60 5.66 14.94; Ge10 2.17 9.68 15.03; Ge20 3.96 7.07 13.02; Cl80 0.97 8.42 20.09; Cl83 3.00 7.83 16.30; Cl84 2.12 3.05 19.37; Ge85 1.75 5.18 19.64; Ge86 2.19 9.96 19.17; H87 1.86 11.26 19.88; H88 3.63 9.51 19.31; H89 1.74 9.97 17.71; H90 2.38 5.53 20.97; H91 0.24 5.33 19.60; H92 2.45 5.84 18.46", "the surface after the step": "Ge4 1.99 3.77 15.70; Ge5 5.96 4.37 15.11; Ge8 3.74 5.38 15.01; Ge10 1.99 9.94 15.02; Ge20 3.95 7.04 13.22; Cl80 2.04 8.81 16.86; Cl84 3.07 4.55 18.93; Ge85 4.16 6.27 18.29; H90 5.63 6.09 18.58; H91 3.45 7.50 18.81; H92 3.98 6.25 16.68"}, "notes_on_the_results": {"doubts": ["The path's start lies 0.41 eV above the adsorbed complex. No path up to it was converged, so a higher saddle may lie there. Or a much easier way may start from that complex.", "At the path's start Ge85–Ge86 parted already. No saddle was located for that, and one may lie higher.", "A rough scan along part of the path rose 0.38 eV above every state that is given. Scans can overshoot, but a higher saddle may have been missed.", "By the path's start, Ge4–Cl84 and Ge10–Cl80 parted too. The equation doesn't show that, and the energies include it.", "By the surface after the step, Ge8–H92 formed too. The equation doesn't show that, and the energies include it."]}, "run_times": ["relaxations with the learned potential PET-MAD and D3(BJ) (84 atoms): 39 s on 8 vCPUs (AMD EPYC).", "search for the step's paths with the learned potential PET-MAD and D3(BJ), 2 runs (92 atoms): 5,594 to 14,804 s each on 16 vCPUs (AMD EPYC, Intel Xeon).", "r²SCAN+rVV10 relaxation in our DFT code, with the learned potential PET-MAD choosing the steps, 8 runs (84 to 92 atoms): 69 to 648 s each on 16 vCPUs (AMD EPYC, Intel Xeon).", "r²SCAN+rVV10 single point in our DFT code, with a search for lower electronic states, 12 runs (84 to 92 atoms): 154 to 363 s each on 16 vCPUs (AMD EPYC, AMD EPYC 9755, Intel Xeon, Intel Xeon 6975P-C).", "r²SCAN+rVV10 relaxation of a molecule in our DFT code, with the learned potential PET-MAD choosing the steps, 3 runs (5 to 8 atoms): 21 to 38 s each on 8 vCPUs (AMD EPYC, Intel Xeon).", "r²SCAN+rVV10 single point of a molecule in our DFT code, with a search for lower electronic states, 3 runs (5 to 8 atoms): 20 to 63 s each on 8 vCPUs (AMD EPYC, Intel Xeon).", "r²SCAN+rVV10 search for saddles and their ends in our DFT code, with the learned potential PET-MAD choosing the steps, 4 runs (92 atoms): 1,262 to 17,295 s each on 16 vCPUs (AMD EPYC, Intel Xeon).", "search for the lowest product with the learned potential PET-MAD and D3(BJ) (92 atoms): 155 s on 16 vCPUs (AMD EPYC).", "rev-vdW-DF2 single point of a molecule in our DFT code, with a search for lower electronic states, 3 runs (5 to 8 atoms): 14 to 55 s each on 8 vCPUs (AMD EPYC, AMD EPYC 9755, Intel Xeon).", "RPBE single point of a molecule in our DFT code, with a search for lower electronic states, 3 runs (5 to 8 atoms): 6 to 26 s each on 8 vCPUs (AMD EPYC, AMD EPYC 9755, Intel Xeon).", "HSE06-D3(BJ) single point of a molecule in our DFT code, with a search for lower electronic states, 3 runs (5 to 8 atoms): 18 to 73 s each on 8 vCPUs (AMD EPYC, Intel Xeon).", "ωB97M-V single point of a molecule in our DFT code, with a search for lower electronic states, 2 runs (5 to 8 atoms): 39 to 158 s each on 8 vCPUs (AMD EPYC, Intel Xeon).", "rev-vdW-DF2 single point in our DFT code, with a search for lower electronic states, 3 runs (84 to 92 atoms): 93 to 136 s each on 16 vCPUs (AMD EPYC, Intel Xeon).", "RPBE single point in our DFT code, with a search for lower electronic states, 3 runs (84 to 92 atoms): 84 to 94 s each on 16 vCPUs (AMD EPYC).", "HSE06-D3(BJ) single point in our DFT code, with a search for lower electronic states (84 atoms): 21 s on one H200.", "ωB97M-V single point in our DFT code, with a search for lower electronic states (84 atoms): 66 s on one H200.", "HSE06-D3(BJ) single point in our DFT code, with a search for lower electronic states, 2 runs (87 to 92 atoms): 25 to 28 s each on one H100.", "ωB97M-V single point in our DFT code, with a search for lower electronic states, 2 runs (87 to 92 atoms): 78 to 85 s each on one H100.", "r²SCAN+rVV10 force constants by finite differences in our DFT code, 7 runs (84 to 92 atoms): 479 to 2,363 s each on 16 vCPUs (AMD EPYC, Intel Xeon, Intel Xeon 6975P-C).", "r²SCAN+rVV10 force constants by finite differences in our DFT code, 3 runs (5 to 8 atoms): 103 to 287 s each on 8 vCPUs (AMD EPYC, AMD EPYC 9755, Intel Xeon).", "rev-vdW-DF2 single points on 4 structures in our DFT code, with a search for lower electronic states (92 atoms): 904 s on 16 vCPUs (AMD EPYC).", "RPBE single points on 4 structures in our DFT code, with a search for lower electronic states (92 atoms): 821 s on 16 vCPUs (AMD EPYC).", "HSE06-D3(BJ) single points on 4 structures in our DFT code, with a search for lower electronic states (92 atoms): 101 s on one H100."]}